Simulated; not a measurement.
{"property": "capture of carriers at a defect's level", "host": "monoclinic HfO₂", "formula": "HfO2", "space_group": "P2_1/c", "defect": "an interstitial Fe", "symbol": "Fe_i", "level": "(+2/+1)", "series": ["Capture at the levels of Fe_i in monoclinic HfO₂", "Capture at the (+2/+1) level of Fe_i in monoclinic HfO₂, alone and with a neighbouring defect", "Capture at the (+2/+1) level of interstitials in monoclinic HfO₂", "Capture at the (+2/+1) level of interstitial Fe, in several hosts"], "method": "Every value is calculated by DFT, and not measured, in our plane-wave PAW DFT code. Each is under its method's name: the screened hybrid HSE06; DD-r²SCAN, which is r²SCAN with a share of 1/ε∞ = 0.22 of unscreened exact exchange; the middle-range hybrid HISS; or plain r²SCAN, whose gap is too narrow. The cell has 144 sites, on r²SCAN's lattice, with one mean-value k-point and smooth cutoffs centred on 510 eV (HSE06 and HISS) and 540 eV (DD-r²SCAN and r²SCAN). Each charge's start came from a search of many sites, shapes and spins in r²SCAN and HSE06. HSE06 relaxed those starts. To find two states that a downhill path joins, one charge's structure is then given the other charge and relaxed. Each method relaxed both states at those spins, and followed each along the line through the minima, with closed shells kept unpolarised. Lower electronic states were searched for at both minima's structures, and not at the other points. The points take a looser SCF tolerance than the default, which moved a test's energy by under 0.2 meV. Where the carrier leaves its orbital on the defect, the difference of the two curves is extended as a straight line. Levels have Kumagai and Oba's correction (Phys. Rev. B 89, 195205), and count from that method's own band edges. The ions beyond the cell are added, as a second vibration that a point charge displaces, to the relaxation energies, Huang–Rhys factors, light, barriers and cross-sections. Cross-sections follow Alkauskas, Yan and Van de Walle (Phys. Rev. B 90, 075202), on each method's anharmonic curves. All take HSE06's electron–phonon coupling with the bands within 26 meV of the edge, uncorrected for the cell's charge, and a point charge's Sommerfeld factor at HSE06's harmonic mean mass. That analysis is by our own code. There is no spin–orbit coupling, dispersion term, vibrational entropy or narrowing of the gap by vibrations.", "lab_check": {"result": "This kind missed most of the marks that were set before it was compared with measurements. Only its levels passed. The figures are HSE06's, mostly for Si, Ge and GaN, and no gate oxide or silicon nitride was checked.", "levels": "Passed in HSE06 and DD-r²SCAN, and missed in the other two. 55 of 57 were found, and missed by 0.13 eV on average (10% of the gap), and by up to 0.67. DD-r²SCAN's missed by 0.13, HISS's by 0.18 and r²SCAN's by 0.28. Differences within a host missed by 0.14 eV, which is 90% of their mean size, though those over 0.2 eV had the right sign in 93% of pairs. The only three in oxides (Ga₂O₃ and ZnO) were all about 0.4 eV too shallow (34 to 71% of their depth). HSE06's gaps of GaN and AlN are 8% too narrow, and the other hybrids' 5 to 16% too wide. Oxides' gaps may be further off.", "relaxation_energies": "Missed. 20 were too large by 0.17 eV on average (53% of the measured mean), as an offset and not a factor, and the other hybrids' were larger still. In GaN about 0.07 eV of that comes from how the measured ones are defined. Changes within a host were good to 28%, and those over 0.1 eV had the right sign in 96% of pairs. Ten phonon energies were 37% too low, largely as they leave out the ions beyond the cell.", "light": "Missed. All 16 energies were too low, by 0.45 eV on average (17%; DD-r²SCAN's missed by 12% and HISS's by 11%) and by up to 1.3 in ZnO, though changes over 0.2 eV within a host all had the right sign. Ten widths in GaN were within 11% on average, but their order was unreliable.", "cross_sections": "Missed badly. 30 of 44 got a value. The 16 that release under three times their relaxation energy were off by a median factor of 10, and by up to 10⁵. The other 14 were off by a median factor of about 6,000, and by up to 10¹⁰ or more, nearly all too low, as were all 7 at attractive centres.", "barriers": "Missed. The cross-sections' own had a value for only 11, which missed by 0.02 eV on average, or as much as their size. Of the 16 classical barriers on the curves, 8 were under 0.1 eV, and the rest were 0.12 to 2.3 eV. So a high barrier or a small cross-section here doesn't show that the real capture is slow."}, "known_error": "A random sample, of 69 levels of 25 defects, was repeated in HSE06 in a cell about twice as large, at one k-point. In gaps over 2 eV the levels moved by 0.3% of the gap on average, the relaxation energies by 1.5% of their mean and the barriers by 5% of theirs. In narrower gaps those were 1.3%, 7% and 27%, the last mostly in a few cases. Cross-sections typically moved under twofold, but at worst by over 10⁵ (in Ge). By the later, fuller set of those repeats, about one in nine distances between the minima, and one in seven Huang–Rhys factors, moved by 10% or more. Searching 26 crossings in all coordinates changed their barriers by about 20% of their mean, and lowered 5 by over 0.1 eV. In a small cell, VASP's HSE06 repeated 172 sums of the two relaxation energies to 0.3% of their mean in the wider gaps, and to 0.5% in the narrower. In one more it ended in another electronic state, and was 55% higher. A barrier that rests on an extended curve is rough. Searching 47 defects again, with three times the random moves, found a state that was over 0.1 eV lower at 5 of their 154 stable charges (3%), all in oxides.", "definitions": "Q is the mass-weighted distance along the straight line from the higher charge's minimum (x = 0) to the lower's (x = 1). A charge's relaxation energy is its energy at the other's structure above its own minimum. Its phonon energy is from the cell's curvature along Q about that minimum, and its Huang–Rhys factor counts the phonons in its relaxation. A barrier on the curves is the least classical energy at which the two states meet, with the carrier at its band's edge. Tunnelling or a crossing off the line can make a real activation energy far lower, and a repulsive centre's field adds to it. Marcus's is (released − λ)²/4λ, for the mean relaxation energy λ, where the two are within twofold. A capture is inverted if it releases more than the final charge's relaxation energy. Light's energies are vertical ones, between the level and that band's edge. They're given where they lie in the gap and both charges keep the carrier on the defect, and don't show that it glows. A width is at half height, for a Gaussian. It takes one vibration along the line for all those in the cell, and so is narrower than they would give wherever soft and stiff ones both take part. A cross-section is for direct capture by many phonons alone, into one final structure, and is the coefficient over √(3kT/m), with the density-of-states mass. It leaves out capture through excited or hydrogen-like states, other vibrations, Auger capture and light, so a real one can be far larger. The carrier is taken to be in its band, though many oxides trap holes by themselves. A host's atom between the sites, with an empty site beside it, has sometimes just swung aside by about 1 Å, with its bonds whole. A small v is a vacancy.", "notes_with_values_in_HSE06_unless_they_name_another_method": ["In this host HSE06 traps a hole with no defect, about 0.11 eV from its band's edge. So a defect binds one only by as much as its level is deeper than that.", "Some of these results are doubtful; see the notes after them."], "band_gap_eV": {"HSE06": 5.72, "DD-r²SCAN": 6.58, "HISS": 6.58, "r²SCAN": 4.59}, "level_above_valence_band_eV": {"HSE06": 3.46, "DD-r²SCAN": 4.09, "HISS": 4.09, "r²SCAN": 2.55}, "distance_between_the_minima_u½Å": {"HSE06": 2.08, "DD-r²SCAN": 2.1, "HISS": 2.11, "r²SCAN": 2.04}, "longest_move_of_an_atom_Å": {"HSE06": 0.12, "DD-r²SCAN": 0.13, "HISS": 0.12, "r²SCAN": 0.13}, "part_of_each_relaxation_energy_from_ions_beyond_the_cell_eV": 0.28, "states": [{"charge": 2, "net_spin_μB": 4, "structure_in_HSE06": "One Fe lies between the sites, with 4 O at 1.94 to 1.98 Å and 2 Hf at 2.54 Å.", "relaxation_energy_eV": {"HSE06": 0.95, "DD-r²SCAN": 0.98, "HISS": 1.02, "r²SCAN": 0.88}, "phonon_energy_meV": {"HSE06": 36, "DD-r²SCAN": 37, "HISS": 38, "r²SCAN": 35}, "Huang_Rhys_factor": {"HSE06": 22.0, "DD-r²SCAN": 22.0, "HISS": 23.0, "r²SCAN": 20.0}}, {"charge": 1, "net_spin_μB": 3, "structure_in_HSE06": "One Fe lies between the sites, with 4 O at 2.01 to 2.04 Å and 2 Hf at 2.48 Å.", "relaxation_energy_eV": {"HSE06": 0.92, "DD-r²SCAN": 0.95, "HISS": 0.99, "r²SCAN": 0.86}, "phonon_energy_meV": {"HSE06": 35, "DD-r²SCAN": 35, "HISS": 36, "r²SCAN": 34}, "Huang_Rhys_factor": {"HSE06": 22.0, "DD-r²SCAN": 22.0, "HISS": 23.0, "r²SCAN": 20.0}}], "electron_capture": {"reaction": "Fe_i(+2) + e⁻ → Fe_i(+1)", "centre": "attractive", "energy_released_eV": {"HSE06": 2.26, "DD-r²SCAN": 2.49, "HISS": 2.48, "r²SCAN": 2.03}, "barrier_rests_on_an_extended_curve_in": "r²SCAN", "Marcus's_barrier_eV": {"HSE06": 0.47, "DD-r²SCAN": 0.6, "HISS": 0.54, "r²SCAN": 0.39}, "emitted_light_eV": {"HSE06": 1.33, "DD-r²SCAN": 1.54, "HISS": 1.49, "r²SCAN": 1.18}, "its_width_at_0_K_eV": {"HSE06": 0.5, "DD-r²SCAN": 0.51, "HISS": 0.52, "r²SCAN": 0.48}, "absorbed_light_that_frees_the_carrier_eV": {"HSE06": 3.2, "DD-r²SCAN": 3.47, "HISS": 3.5, "r²SCAN": 2.91}, "doubts_on_the_cross_section": "The coupling along the line is very weak, as it is where symmetry forbids it, so other vibrations, or a band just past the edge, may carry the capture. With the coupling at Fe_i(+2) instead, HSE06 gives 2e-24 cm². An attractive centre often captures much faster through its hydrogen-like states.", "direct_multiphonon_cross_section_at_300_K_cm²": {"HSE06": 3.3e-22, "DD-r²SCAN": 1.8e-23, "HISS": 6e-23, "r²SCAN": 1.6e-21}, "its_range_among_the_hybrids_in_decades": 1.3, "in_HSE06": {"coupling_eV_per_u½Å": 0.0002, "coupling_taken_at": "Fe_i(+1)", "Sommerfeld_factor_at_300_K": 21.0, "coefficient_at_300_K_cm³_per_s": 3.1e-15, "cross_section_cm²": {"150 K": 1.3e-22, "450 K": 1.3e-21}, "its_activation_energy_near_300_K_eV": 0.07}}, "hole_capture": {"reaction": "Fe_i(+1) + h⁺ → Fe_i(+2)", "centre": "repulsive", "energy_released_eV": {"HSE06": 3.46, "DD-r²SCAN": 4.09, "HISS": 4.09, "r²SCAN": 2.55}, "barrier_on_the_curves_eV": {"DD-r²SCAN": "over 2.5"}, "Marcus's_barrier_eV": {"HSE06": 1.71, "DD-r²SCAN": "over 2.5", "HISS": 2.36, "r²SCAN": 0.82}, "emitted_light_eV": {"HSE06": 2.52, "DD-r²SCAN": 3.11, "HISS": 3.07, "r²SCAN": 1.67}, "its_width_at_0_K_eV": {"HSE06": 0.51, "DD-r²SCAN": 0.52, "HISS": 0.53, "r²SCAN": 0.49}, "absorbed_light_that_frees_the_carrier_eV": {"HSE06": 4.39, "DD-r²SCAN": 5.04, "HISS": 5.09, "r²SCAN": 3.41}, "doubts_on_the_cross_section": "In HSE06 the capture releases over three times its relaxation energy, where one vibration gives far too little, and other routes usually take over.", "direct_multiphonon_cross_section_at_300_K_cm²": {"HSE06": "under 1e-24", "DD-r²SCAN": "under 1e-24", "HISS": "under 1e-24", "r²SCAN": "under 1e-24"}, "in_HSE06": {"coupling_eV_per_u½Å": 0.011, "coupling_taken_at": "Fe_i(+2)", "Sommerfeld_factor_at_300_K": 0.0014}}, "agreement_between_methods": {"the_level_lies": {"in the gap's upper half": "HSE06, DD-r²SCAN, HISS and r²SCAN"}, "the_lower_barrier_on_the_curves_is": {"the electron's": "HSE06, DD-r²SCAN, HISS and r²SCAN"}, "the_electron's_capture_is": {"inverted": "HSE06, DD-r²SCAN, HISS and r²SCAN"}, "the_hole's_capture_is": {"inverted": "HSE06, DD-r²SCAN, HISS and r²SCAN"}, "range_of_λ_among_the_hybrids_as_percent_of_its_mean": 7}, "atoms_in_HSE06": {"orbital_that_takes_the_carrier": "By Löwdin's projections at x = 0.5 and one k-point, which can make like atoms differ, it has 84% on Fe1 (mostly d), and 0% on the half of the atoms that is furthest from the defect.", "bonds_and_near_distances_that_change_most_Å_from_+2_to_+1": ["O1–Fe1 1.936 → 2.037", "O2–Fe1 1.936 → 2.036", "O2–Hf1 2.210 → 2.144", "Hf2–O1 2.210 → 2.144", "Hf2–Fe1 2.544 → 2.483", "Hf1–Fe1 2.544 → 2.483"], "columns": "atom | place at x = 0, in Å from the defect's middle | move to x = 1, in Å | moments at x = 0 and 1, in μB | Bader charges likewise", "nearest_atoms": ["Fe1 | 0.00 0.00 0.00 | 0.00 0.00 0.00 | 3.51 2.84 | 1.35 0.88", "O1 | -0.04 0.84 -1.75 | 0.06 0.07 -0.08 | 0.10 0.04 | -1.37 -1.38", "O2 | 0.04 -0.84 1.75 | -0.06 -0.07 0.08 | 0.10 0.04 | -1.37 -1.38", "O3 | 0.52 -1.71 -0.84 | 0.00 -0.03 -0.02 | 0.08 0.05 | -1.37 -1.37", "O4 | -0.52 1.71 0.84 | 0.00 0.03 0.02 | 0.08 0.05 | -1.37 -1.37", "O5 | -2.26 -1.22 0.13 | -0.04 -0.04 0.01 | 0.02 0.02 | -1.42 -1.41", "O6 | 2.27 1.22 -0.13 | 0.04 0.04 -0.01 | 0.02 0.02 | -1.42 -1.41"]}, "curves_in_HSE06": {"columns": "x | Q in u½Å | the cell's energy in eV above its own minimum, of Fe_i(+2) | of Fe_i(+1). Brackets mark a point that the curve leaves out, as one charge's electrons are changing their state there or before it, and a dash one that wasn't obtained.", "points": ["-1.91 | -3.98 | 2.604 | –", "-1.41 | -2.94 | 1.404 | (3.378)", "-0.93 | -1.94 | 0.605 | 2.383", "-0.46 | -0.95 | 0.143 | 1.357", "0.00 | 0.00 | 0.000 | 0.640", "0.25 | 0.52 | 0.042 | 0.360", "0.50 | 1.04 | 0.168 | 0.160", "0.75 | 1.56 | 0.376 | 0.040", "1.00 | 2.08 | 0.663 | 0.000", "1.47 | 3.06 | 1.412 | 0.139", "1.98 | 4.12 | 2.518 | 0.597", "2.50 | 5.20 | 3.961 | 1.396", "3.05 | 6.36 | 5.805 | 2.595"]}, "host_crystal": {"primitive_cell_Å": ["5.1136 0.0000 -0.0068", "0.0000 5.1816 0.0000", "-0.8647 0.0000 5.2237"], "supercell_matrix": [[-1, 2, -1], [1, 2, 1], [2, -1, -1]], "nearest_image_Å": 12.4, "means_over_directions_in_r²SCAN": {"optical_permittivity": 4.55, "static_permittivity": 17.6, "mean_longitudinal_optical_phonon_meV": 83}, "masses_of_one_band_and_valley_in_HSE06": {"electron": {"density_of_states": 1.6, "harmonic_mean": 1.3}, "hole": {"density_of_states": 3.1, "harmonic_mean": 2.7}}}, "notes_on_the_results": {"notes_with_values_in_HSE06_unless_they_name_another_method": ["In r²SCAN the search's lowest Fe_i(+2) had a net spin of 2 μB, but that method's values here are at HSE06's spin.", "At the other charge's structure Fe_i(+1) has a lower electronic state than the one whose values are given: by 0.06 eV in r²SCAN (net spin 1 μB)."]}, "run_times": ["HSE06 relaxation and search for lower electronic states in our DFT code, 3 runs (145 atoms): 58 to 62 s each on one H100.", "HSE06 in our DFT code: both charges' relaxations, the points of both curves, and the searches for lower electronic states (145 atoms): 433 s on one H100.", "HSE06 relaxation of the perfect supercell, and band edges in the primitive cell, in our DFT code (144 atoms): 19 s on one H200.", "HSE06 electron–phonon couplings with the band edges in our DFT code (145 atoms): 249 s on one H100.", "DD-r²SCAN in our DFT code: both charges' relaxations, the points of both curves, and the searches for lower electronic states (145 atoms): 556 s on one H100.", "DD-r²SCAN relaxation of the perfect supercell, and band edges in the primitive cell, in our DFT code (144 atoms): 17 s on one H200.", "HISS in our DFT code: both charges' relaxations, the points of both curves, and the searches for lower electronic states (145 atoms): 536 s on one H100.", "HISS relaxation of the perfect supercell, and band edges in the primitive cell, in our DFT code (144 atoms): 49 s on one H200.", "r²SCAN in our DFT code: both charges' relaxations, the points of both curves, and the searches for lower electronic states (145 atoms): 1,869 s on 32 vCPUs (AMD EPYC).", "r²SCAN relaxation of the perfect supercell, and band edges in the primitive cell, in our DFT code (144 atoms): 20 s on 32 vCPUs (AMD EPYC)."]}